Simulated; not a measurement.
{"formula": "AgVO(AsO4)", "space_group": "C2/c", "property": "band gap", "method": {"name": "HSE06, without phonons or spin–orbit coupling", "program": "dft", "known_error": "In our tests on seven magnetic oxides of Ti or V, HSE06's gap was 0.9 to 2.2 eV wider than the measured one."}, "notes": ["Whether the gap is direct is judged in the zone of the magnetic cell, which is twice as large as the crystal's primitive cell and folds its bands.", "HSE06 can hold up moments and open a false gap in a compound that is really a metal, as many with one d electron or a mixed valence are.", "The remaining notes are on the crystal's structure and ground state.", "r²SCAN+U can choose the wrong magnetic order, or give one to a crystal that really has none.", "A U can give moments to a compound with one d electron that really has none, as it does the metal SrVO₃, and VO₂, whose ions really pair."], "caution": "The crystal's structure or ground state is in some doubt; see the notes after the results.", "values": {"band_gap_eV": 1.82, "gap_type": "indirect, but nearly direct", "least_direct_gap_eV": 1.84, "sizes_of_the_largest_moments_within_atomic_spheres_μB": {"V": 0.81}}, "structure": {"cell": {"a": 6.691, "b": 8.902, "c": 7.015, "beta": 113.73}, "sites": [["Ag", "4e", 0, 0.3289, 0.25], ["V", "4a", 0, 0, 0], ["As", "4e", 0, 0.6864, 0.25], ["O", "4e", 0, 0.0547, 0.25], ["O", "8f", 0.1081, 0.2047, 0.6161], ["O", "8f", 0.1913, 0.4282, 0.9176]], "relaxed_in": "r²SCAN+U (U = 1 eV on V)", "starting_structure": "a calculated one from the Alexandria database"}, "ground_state": {"method": "r²SCAN+U", "program": "dft", "energy_above_hull_meV_per_atom": 14, "band_gap_eV": 0.68, "magnetic_order": "antiferromagnetic", "kind_of_order_is_decided_in_this_method": false}, "notes_on_the_results": {"notes": ["The remaining notes are on the crystal's structure and ground state.", "The crystal lies 14 meV per atom above another structure of this formula, one built by analogy with a form of NaVAsO₅, in space group P2_1/c.", "The magnetic order is undecided, since the lowest states are too close to rank with confidence."]}, "run_times": {"this_property": ["HSE06 single point with band energies (32 atoms, 3×3×3 k-mesh, bands at 10 k-points, spin-polarised): 1.8 min on 16 vCPUs (AMD EPYC)."]}}